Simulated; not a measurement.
{"material": "amorphous Al₉₄Mg₆ oxynitride with 50% N", "nominal_atomic_percent": {"Al": 43.2, "Mg": 2.76, "N": 27.02, "O": 27.02}, "how_its_cells_were_made": "The learned potential PET-MAD-S 1.6 cooled 6 melts of about 99 atoms (starting temperature 3300 to 3900 K) at 73 to 250 K/ps, with its pressure corrected to DFT's, to 45% of their starting temperature, and then to 300 K in a few ps. VASP, in r²SCAN+rVV10 without spin, then relaxed each glass's atoms and volume at 0 K. Springs kept the hot anions from pairing. So fast a quench leaves more disorder than a real glass has, and the composition may really crystallise or unmix.", "cell": "Number 6 of 6. One cell's values scatter about the glass's.", "atoms_in_the_cell": {"Al": 43, "Mg": 3, "N": 27, "O": 27}, "structure": {"method": "A learned potential's quench, last relaxed in r²SCAN+rVV10 by our DFT code.", "cubic_cell_side_angstrom": 10.33, "positions_angstrom": {"Al": [[5.91, 10.02, 2.2], [0.55, 1.08, 4.5], [4.79, 8.85, 9.87], [1.19, 2.32, 7.5], [10.31, 0.85, 9.63], [0.65, 7.09, 5.65], [4.28, 5.06, 1.61], [7.29, 2.58, 1.36], [6.77, 4.84, 3.37], [4.94, 2.47, 3.5], [3.4, 0.23, 6.01], [3.51, 7.88, 2.25], [1.24, 5.37, 7.75], [8.87, 6.86, 2.15], [1.5, 8.97, 7.91], [9.72, 3.81, 2.91], [4.0, 3.26, 6.32], [6.21, 9.86, 7.09], [3.17, 0.78, 8.58], [2.71, 6.61, 9.93], [1.28, 6.02, 2.26], [3.69, 7.63, 7.39], [8.74, 2.78, 8.93], [7.1, 0.5, 9.45], [8.73, 0.64, 6.77], [10.23, 7.18, 9.89], [6.61, 2.64, 6.74], [8.32, 9.12, 4.3], [2.87, 0.29, 2.95], [3.86, 3.95, 9.07], [9.33, 3.17, 6.11], [6.4, 4.5, 9.21], [3.23, 6.31, 5.17], [0.76, 4.22, 10.06], [8.67, 5.84, 4.73], [6.28, 7.5, 2.05], [1.91, 3.03, 2.37], [1.38, 4.25, 4.99], [8.73, 5.43, 7.85], [5.99, 5.68, 6.77], [7.34, 7.63, 9.38], [9.02, 8.16, 7.07], [8.9, 0.68, 2.01]], "Mg": [[0.46, 9.12, 2.06], [3.86, 1.47, 0.83], [5.35, 8.29, 4.81]], "N": [[7.9, 9.37, 6.23], [0.28, 2.65, 9.24], [9.63, 10.29, 3.58], [8.41, 5.26, 2.79], [2.97, 1.84, 6.95], [0.8, 4.3, 1.61], [3.2, 9.41, 7.42], [7.02, 6.08, 8.38], [2.35, 4.95, 9.19], [4.82, 6.9, 6.22], [4.61, 0.85, 2.77], [8.72, 0.86, 8.63], [5.21, 4.03, 7.61], [2.94, 6.34, 1.41], [8.16, 3.71, 7.43], [0.96, 2.79, 3.9], [6.36, 9.13, 8.91], [0.75, 3.93, 6.7], [6.77, 8.77, 3.34], [0.1, 7.22, 1.39], [10.11, 5.53, 9.07], [7.12, 0.68, 1.1], [9.31, 6.47, 6.39], [7.39, 3.26, 10.06], [2.11, 6.75, 6.77], [5.0, 8.53, 1.33], [1.33, 6.03, 4.2]], "O": [[9.02, 8.08, 8.88], [0.31, 8.76, 6.59], [3.79, 7.5, 3.93], [6.22, 1.19, 7.81], [7.6, 7.31, 0.85], [9.07, 7.51, 3.95], [2.14, 1.41, 1.78], [9.34, 4.16, 4.7], [4.08, 7.38, 9.14], [4.95, 4.65, 0.0], [3.92, 10.31, 9.94], [5.61, 5.87, 2.49], [6.88, 5.35, 5.12], [7.95, 1.88, 5.76], [3.45, 2.35, 9.53], [8.87, 2.44, 2.16], [3.21, 4.46, 5.3], [6.33, 3.25, 2.73], [2.33, 9.12, 2.3], [2.24, 0.31, 4.61], [5.09, 10.02, 5.72], [0.01, 1.41, 6.27], [1.46, 7.85, 9.34], [3.7, 3.58, 2.49], [1.32, 0.29, 8.64], [10.0, 0.05, 0.8], [5.29, 2.66, 5.25]]}}, "density": {"method": "The volume that VASP's r²SCAN+rVV10 gave after the learned potential's quench.", "known_error": "It was 4% from the measured density (root mean square) in 45 oxide glasses and dense films.", "g_per_cm3": 3.08}, "thermal_conductivity": {"method": "Calculated by the harmonic theory of Allen and Feldman, in r²SCAN+rVV10 without spin, by our plane-wave PAW DFT code. That relaxed the cell's atoms again at its volume, to 0.003 eV/Å, and found its force constants by perturbation theory, at 500 eV and Γ. They were interpolated to 4×4×4 wavevectors, with the long-ranged forces of the Born charges. A mode's diffusivity sums its couplings to the others by the heat flux, and we gave that sum's delta function a Gaussian's standard deviation of 1.6 meV, which is four spacings of the lower half of the modes. The modes have Bose–Einstein statistics, and the structure is frozen at every temperature. Anharmonicity, the long free paths of sound waves, any electrons' heat and a film's interfaces are left out.", "known_error": "It usually reads low, and it failed its check on films. For about 55 bulk oxide glasses at room temperature, it gave a median 0.8 of the measured value, and 0.65 to 1.1 for eight in ten. About a quarter of those were measured as diffusivities, which we multiplied by our own heat capacities. For 19 oxide and nitride films the median was 0.8 too, but that range was 0.5 to 1.6, and it predicted the changes between one laboratory's films no better than assuming none. In–Zn and In–Ga–Zn oxides read 0.45 to 0.75, and no oxide of Hf or Zr could be checked. Other temperatures are nearly unchecked, and the cold values can be much lower still, as Si₃N₄'s was at 100 K.", "cautions": ["Some of these results are doubtful; see the notes after them."], "at_300_k_w_per_m_k": 1.56, "along_x_y_and_z_at_300_k_w_per_m_k": [1.57, 1.53, 1.58], "by_temperature_w_per_m_k": {"100 K": 0.573, "150 K": 0.937, "200 K": 1.21, "250 K": 1.42, "300 K": 1.56, "400 K": 1.75, "500 K": 1.85, "600 K": 1.92}, "notes_on_the_results": {"cautions": ["In this cell, halving or doubling the Gaussian changes the value at 100 K by 13%."]}}, "dielectric_response": {"method": "Perturbation theory in r²SCAN+rVV10 by our DFT code, on a shifted 2×2×2 mesh, with the ions' part from the harmonic modes at Γ. One soft mode can dominate that part in a cell.", "known_error": "These weren't themselves checked against measurements. In 356 oxide cells both constants were a median 2% above those of a method in VASP, whose static constant erred by about 25% against measured oxides. That one was 1.6 to 1.8 times too high for five of nine films with much La or Zr, and only 0.4 to 0.6 of the four highest measured constants, those of Nb₂O₅, SrTa₂O₆, LaLuO₃ and a bismuth borate.", "electronic_dielectric_constant": 3.57, "static_dielectric_constant": 8.75, "mean_born_charges_e": {"Al": 2.62, "Mg": 1.97, "N": -2.36, "O": -2.04}}, "notes_on_the_results": {"remarks": ["1 of the 6 melts showed Bragg peaks at first, and ended amorphous only when cooled again, faster."]}, "run_times": ["r²SCAN+rVV10 relaxation, perturbation theory with a field and Allen–Feldman sums in our DFT code (100 atoms): 328 s on 16 vCPUs (AMD EPYC)."]}